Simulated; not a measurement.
{"step": "Rh(hfac)(CO)2* → Rh(hfac)(CO)* + CO*", "covered_by": "CO*, 10 in the cell, or 5.6 a nm²", "abbreviations": {"hfac": "hexafluoroacetylacetonate, C5HO2F6"}, "face": "Rh(211)", "about": "Part of a network of reactions for the thermal atomic layer deposition of Rh on itself. The slab was cut from the crystal at rev-vdW-DF2's lattice (a = 3.811 Å), and is 8.4 Å thick, with its lowest 50% of atoms held. It has (111) terraces three atoms wide, between (100) steps. In rev-vdW-DF2's tests of this slab with Cl, CO and an adatom, a finer k-mesh than the energies' moved an energy of adsorption by up to 0.02 eV (1.3%), a wider cell (where the site was the same) by 0.006 eV (0.4%), and more held layers by 0.03 eV (1.7%), where the percentages are of those energies' mean size. The clean slab has no moment in rev-vdW-DF2, but r²SCAN+rVV10 has a magnetic state that is 2 meV an atom lower, which isn't used.", "method": "Plane-wave PAW DFT in our DFT code. rev-vdW-DF2 made the structures and vibrations, from starts that learned potentials proposed, and r²SCAN+rVV10, optB88-vdW and RPBE are single points on those structures. optB88-vdW is close kin to rev-vdW-DF2, so their agreement shows little. RPBE has no dispersion, so it binds large fragments too weakly, to the slab and to each other. A star marks what is adsorbed. Energies are electronic, with no zero-point energy unless they say so. PET-MAD ran with D3 dispersion. The slab is Rh120, with its lowest 60 atoms held, in a cell of 1.78 nm² by 25 Å, with a dipole correction. Its k-mesh is 2×2 shifted for structures and 2×2 shifted for energies, which are extrapolated from a Gaussian smearing of 0.2 eV. Each energy had a search for lower electronic states. rev-vdW-DF2's also tested for a magnet, and the other methods have spin only where it found one. In a bond or a structure the slab's atoms are marked (s) and the layer's (l), and z is from the slab's highest atom under the layer alone. Atoms count as bonded within 1.22 times the sum of their covalent radii plus 0.1 Å, and hollows of different stacking aren't told apart. Wavenumbers are with the slab held still, so by the reduced mass the stretch of a bond to one of its atoms is too low, by up to about half where that atom is much the lighter. The layer is held still too, so the stretch of a heavy atom's bond to one of its light atoms can be several times too low. The layer's copies are spectators, and whatever the equation names is added to them. Every structure has that same count, which stay whole on the slab but are arranged anew, and its energy is taken against the layer alone, as its own search arranged it, which needn't be the lowest way. What is added can squeeze the spectators into the rest of a small cell, which can cost more than on a wide face at this coverage. Only a metal atom that is added, bare or in a complex, may bond to spectators, and not if one of its ligands is their like. Any other bond to one counts as another species, and so as another step. Whether such a layer would form, or last at a process's temperature, isn't tested here. Each reactant and product is at its lowest found, in a cell of its own with the whole layer. But Rh(hfac)(CO)2* was sought by landing the free molecule, so a lower form may lie behind a barrier. A path may pass through such a form, and the values still count from the given one.", "the_layer_alone_in_rev-vdW-DF2": {"copies_by_their_bonds": {"C to 2 Rh": 10}}, "search": "The learned potential PET-MAD began 18 scans and 40 guesses with the bonds half made, tried tops in 64 further arrangements of the spectators, and refined the lowest. DFT tried 3 of its lowest paths, and a lower one may exist. Moves between sites, of the spectators too, are taken to be faster than the step.", "known_errors": ["Against 15 barriers of small molecules on Ru, Rh, Ir and NiAl, derived from measurements (three are those of functionals that match molecular beams, one of them RPBE), the mean absolute error was 0.41 eV (46% of the mean size) in rev-vdW-DF2, 0.50 (55%) in r²SCAN+rVV10, 0.35 (39%) in optB88-vdW and 0.16 (18%) in RPBE. On average rev-vdW-DF2 put the 7 from the gas 0.56 eV (77%) too low, the 5 splittings on the surface 0.29 eV (31%) too low and the 3 recombinations 0.28 eV (22%) too high. In rev-vdW-DF2, 29 differences between them of over 0.2 eV (0.87 on average) were 58% off, and 86% had the right sign. So rev-vdW-DF2 missed our pass mark (0.2 eV and 25%, with differences under 50% off and 85% right in sign). RPBE met it. Trends between faces are barely tested. No measured case had a halogen, a precursor or a large ligand, or was on Mo or a silicide.", "In all 26 whole reactions that were checked against tabulated enthalpies (of metal halides, carbonyls and RuO₄), all four methods put the way from the gaseous precursor to the film too far uphill, by a mean 1.6 to 1.9 eV a molecule (47% to 57% of the mean size). Their spread doesn't show this error, and how it's shared among the steps is unknown.", "That check is of clean faces. Among spectators only two values were checked, water's binding among O on Ru and CO's barrier to burning among O on Rh (with 0.44 of a layer, against the measured 0.5), and the mean absolute error was 0.18 eV (20% of the mean size) in rev-vdW-DF2, 0.33 (37%) in r²SCAN+rVV10, 0.18 (21%) in optB88-vdW and 0.27 (30%) in RPBE. These are too few for a pass.", "A lower arrangement may exist. A fragment that is no step's reactant has seldom had such a start.", "Of 161 random states and tops on covered faces, a search twice as long from another seed found one lower by over 0.1 eV for 29 (18%), by 1.12 eV at most, and only a higher one for 25. It found one for 1 of the 2 that had none.", "In 14 random cases with no spin in the narrower cells, VASP's r²SCAN+rVV10 gave the saddles' heights over their two ends within 0.008 eV of this program's on average (1.0% of their mean size), and 0.04 eV at worst."], "outcome": "The top is a saddle that was converged on DFT's forces, with a negative curvature along its mode. DFT relaxations from its two sides gave the structures before and after it. Those could stop at 0.05 eV/Å, so either may be a shelf and no true minimum.", "top_above_the_reactants_eV": {"covered": {"rev-vdW-DF2": 0.2, "r²SCAN+rVV10": 0.04, "optB88-vdW": 0.33, "RPBE": 0.61, "range": "0.57 eV, 193% of their mean size (0.29 eV without RPBE)"}}, "top_above_the_free_molecule_eV": {"covered": {"rev-vdW-DF2": -2.28, "r²SCAN+rVV10": -3.28, "optB88-vdW": -2.22, "RPBE": 2.01, "range": "5.29 eV, 216% of their mean size (1.06 eV without RPBE)", "signs": "differ, but only by RPBE's"}, "clean": {"rev-vdW-DF2": -3.77, "r²SCAN+rVV10": -4.64, "optB88-vdW": -3.74, "RPBE": -0.91}}, "entrance": "PET-MAD pressed the molecule through the layer onto the slab and lifted it off in several ways, and DFT relaxed only the highest point of the lowest one or two, with the height of its centre held and springs that keep its bonds from stretching far, which can raise it. A point whose layer then moved by over 0.8 Å is passed over, so the easiest way in may be lower. It lay 4.9 Å from the slab, and at -0.18 eV against the free molecule in rev-vdW-DF2. So no clear barrier over the gas was seen, but the potential may hide one further in. The layer moved by up to 0.3 Å in that relaxation, so a point further in may lie higher.", "rates": {"about": "By transition-state theory, at kT/h over the highest in free energy of the top and the two sides, with no tunnelling, diffusion or count of equivalent paths. Where two fragments meet, a constant is per site, and is to be multiplied by both coverages. The adsorbate's atoms vibrate harmonically on a rigid slab, with imaginary modes and those under 50 cm⁻¹ raised to that, which understates the entropy of what is loosely bound. They leave out the layer's own vibrations and the entropy of its arrangements. The products apart have no energy here, so no rise to them is counted.", "°C": [200, 300, 400], "forward": {"rev-vdW-DF2_zero_point_change_to_the_top_eV": -0.04, "rev-vdW-DF2_prefactor_over_the_top_at_300_°C_per_s": "6.4e+12", "log10_rate_constant_per_s": {"rev-vdW-DF2": [11.0, 11.4, 11.6], "r²SCAN+rVV10": [12.7, 12.7, 12.8], "optB88-vdW": [9.6, 10.2, 10.6], "RPBE": [6.6, 7.7, 8.5], "range": [6.1, 5.0, 4.3], "range_without_RPBE": [3.1, 2.5, 2.2]}}, "from_the_gas": {"about": "Of an ideal gas that is trapped at every collision, and then either leaves or takes this step, on 15 sites a nm². It assumes a free way to where the path begins, which may be a ready hole in the layer, so the real chance may be orders of magnitude lower.", "collisions_per_site_and_s_at_10_Pa": [4200.0, 3800.0, 3500.0], "log10_chance_per_collision_if_the_way_in_is_free": {"rev-vdW-DF2": [0.0, 0.0, 0.0], "r²SCAN+rVV10": [0.0, 0.0, 0.0], "optB88-vdW": [0.0, 0.0, 0.0], "RPBE": [-27.7, -24.0, -21.3], "range": [27.7, 24.0, 21.3], "range_without_RPBE": [0.0, 0.0, 0.0]}}}, "in_rev-vdW-DF2": {"apart": {"Rh(hfac)(CO)2*": "Rh to 4 Rh; C to 1 Rh (×4)"}, "along_the_path": {"before": {"eV_against_the_top_on_the_structures_mesh": -0.07, "parting_Rh1–C4_Å": 2.04, "bonded": "Rh to 5 Rh; C to 1 Rh (×5); O to 1 Rh (×2)"}, "top": {"eV_against_the_top_on_the_structures_mesh": 0.0, "parting_Rh1–C4_Å": 2.44, "bonded": "Rh to 5 Rh; C to 1 Rh (×5); O to 1 Rh (×2)"}, "after": {"eV_against_the_top_on_the_structures_mesh": -0.08, "parting_Rh1–C4_Å": 3.2, "bonded": "Rh to 5 Rh; C to 1 Rh (×5); O to 1 Rh (×2)"}}, "at_the_top": {"bonds_to_the_slab_Å": {"Rh1–Rh(s)": [2.69, 2.73, 2.73, 2.81, 2.88], "C2–Rh(s)": [1.97], "C4–Rh(s)": [1.88], "O6–Rh(s)": [2.21], "C7–Rh(s)": [2.21], "C8–Rh(s)": [2.24], "C10–Rh(s)": [2.12], "O11–Rh(s)": [2.32]}, "own_bonds_Å": {"Rh1–C2": 2.01, "C2–O3": 1.17, "Rh1–C4": 2.44, "C4–O5": 1.16, "Rh1–O6": 2.22, "O6–C7": 1.36, "C7–C8": 1.44, "C8–C10": 1.47, "Rh1–O11": 2.22, "C10–O11": 1.37, "C10–C12": 1.54, "C12–F13": 1.35, "C12–F14": 1.36, "C12–F15": 1.35, "C7–C16": 1.54, "C16–F17": 1.37, "C16–F18": 1.35, "C16–F19": 1.35}, "bader_charge_e": -0.92, "bader_charges_e": {"Rh1": 0.49, "C2": 0.87, "O3": -1.03, "C4": 0.91, "O5": -1.06, "O6": -0.99, "C7": 0.53, "C8": -0.08, "C10": 0.5, "O11": -0.97, "C12": 1.76, "F13": -0.61, "F14": -0.63, "F15": -0.62, "C16": 1.76, "F17": -0.63, "F18": -0.62, "F19": -0.61}, "work_function_eV": {"the_layer_alone": 6.59, "with_it": 6.45}, "wavenumbers_cm-1": "127i 46 49 52 56 63 74 77 90 92 114 126 142 172 182 201 224 235 242 260 276 315 321 345 350 365 385 404 415 433 439 444 490 511 546 560 617 623 669 722 763 795 894 966 992 1054 1068 1103 1119 1156 1184 1199 1254 1405 1856 1936 3080", "to_the_nearest_spectators_Å": ["C2–C(l) 2.80", "O11–C(l) 3.01", "F17–C(l) 3.15"], "structure_Å": "Rh1 0.00 0.00 0.82; C2 -0.88 -1.58 1.70; O3 -0.69 -1.95 2.80; C4 -1.86 1.33 1.67; O5 -1.69 1.71 2.75; O6 1.16 1.87 1.14; C7 2.40 1.94 1.68; C8 3.34 0.87 1.85; H9 4.14 1.08 2.57; C10 3.14 -0.56 1.59; O11 1.95 -1.03 1.09; C12 3.67 -1.46 2.73; F13 2.84 -1.41 3.79; F14 3.76 -2.77 2.36; F15 4.89 -1.07 3.13; C16 2.47 3.06 2.73; F17 2.04 4.26 2.22; F18 3.72 3.26 3.19; F19 1.68 2.76 3.77; Rh(s) -0.38 1.15 -1.63; Rh(s) 0.13 -1.50 -1.64; Rh(s) 2.02 0.23 -0.99; Rh(s) -2.43 0.79 -0.04; Rh(s) -1.92 -1.90 0.06; Rh(s) 1.44 2.86 -0.81; Rh(s) 3.84 2.03 0.00; Rh(s) 4.41 -0.63 -0.11; Rh(s) 2.52 -2.35 -0.73; C(l) -2.85 -3.46 1.06; C(l) 1.65 -3.92 0.30; C(l) 2.97 7.24 1.78"}}, "notes": ["Rh(hfac)(CO)2* is bound differently on the clean face (Rh to 5 Rh; C to 1 Rh (×4); O to 1 Rh), so the two faces' values are of unlike states.", "In RPBE the reactant lies above the free molecule at this structure, so barriers and rates from that state mean little there."], "run_times": ["a search for a fragment's layers with the learned potential PET-MAD (192 atoms): 8,826 s on 16 vCPUs (AMD EPYC).", "anneals by molecular dynamics, and relaxations with a learned potential, and not DFT (140 atoms): 63 s on one shared H100.", "relaxations with a learned potential, and not DFT (140 atoms): 2 s on one shared H100.", "rev-vdW-DF2 relaxation of a slab in our DFT code, 4 runs (140 atoms): 772 to 2,329 s each on 16 vCPUs (AMD EPYC, Intel Xeon).", "rev-vdW-DF2 single point on a slab in our DFT code, with a search for lower electronic states, 3 runs (140 to 159 atoms): 108 to 952 s each on 16 vCPUs (AMD EPYC, Intel Xeon).", "a search for a fragment's poses with the learned potential PET-MAD (139 atoms): 3,197 s on 16 vCPUs (Intel Xeon).", "a search for a step's saddles with the learned potential PET-MAD, 2 runs (139 to 159 atoms): 1,406 to 1,824 s each on 16 vCPUs (AMD EPYC, Intel Xeon).", "a search for a fragment's poses among spectators with the learned potential PET-MAD (159 atoms): 1,804 s on 16 vCPUs (AMD EPYC).", "rev-vdW-DF2 search for a saddle and its ends in our DFT code, with the learned potential PET-MAD choosing the steps (159 atoms): 3,127 s on 16 vCPUs (AMD EPYC).", "r²SCAN+rVV10 single point on a slab in our DFT code, with a search for lower electronic states, 2 runs (140 to 159 atoms): 357 to 1,110 s each on 16 vCPUs (AMD EPYC, Intel Xeon).", "optB88-vdW single point on a slab in our DFT code, with a search for lower electronic states, 2 runs (140 to 159 atoms): 90 to 185 s each on 16 vCPUs (AMD EPYC, Intel Xeon).", "RPBE single point on a slab in our DFT code, with a search for lower electronic states, 2 runs (140 to 159 atoms): 94 to 170 s each on 16 vCPUs (AMD EPYC, Intel Xeon).", "rev-vdW-DF2 force constants of an adsorbate by finite differences in our DFT code, 4 runs (159 atoms): 1,612 to 3,256 s each on 16 vCPUs (AMD EPYC)."]}